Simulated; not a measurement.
{"formula": "Nd2MgNi2", "space_group": "P4/mbm", "property": "Bader charges", "method": {"name": "r²SCAN, with Bader's analysis of the density", "program": "our DFT code", "known_error": "In our tests on ten compounds of lanthanides with 4f in the core, our DFT code's charge on the lanthanide was 0.03 to 0.08 e higher than VASP's, and no other element's differed by more."}, "notes": ["A Bader charge is not an oxidation state: in a salt it's usually smaller, and in an alloy it also counts how the atoms share the space.", "Our own script averages the atoms' charges, and gives any maximum of the density on a bond between two like atoms of a non-metal or metalloid to those atoms.", "Electrons between the atoms, as in an electride, count as an atom's unless the density has a maximum there.", "The remaining notes are on the crystal's structure and ground state.", "A real form can lie above another if it is made at high pressure or temperature. DFT can also misrank two forms, as r²SCAN puts rutile above anatase, and hcp Co above bcc.", "Nd is calculated as trivalent, with its 4f electrons held in the core, so their moment and levels are left out. Its PAW file is pslibrary's, regenerated with an added f projector that was set by agreement with VASP."], "structure": {"cell": {"a": 7.506, "c": 3.849}, "sites": [["Nd", "4g", 0.1757, 0.6757, 0], ["Mg", "2b", 0, 0, 0.5], ["Ni", "4h", 0.3838, 0.8838, 0.5]], "relaxed_in": "r²SCAN", "starting_structure": "a calculated one from the Materials Project"}, "values": {"mean_charges_e": {"Nd": 1.16, "Mg": 0.82, "Ni": -1.56}, "mean_basin_volumes_Å3": {"Nd": 22.3, "Mg": 13.9, "Ni": 24.9}}, "ground_state": {"method": "r²SCAN", "program": "our DFT code", "energy_above_hull_meV_per_atom": 13, "magnetic_order_without_4f_moments": "none"}, "notes_on_the_results": {"notes": ["The remaining notes are on the crystal's structure and ground state.", "The crystal lies 13 meV per atom above another structure of this formula, one built by analogy with a form of Nd₂Ni₂Hg, in space group Cmmm."]}, "run_times": {"this_property": ["Our DFT code, r²SCAN single point with Bader charges (10 atoms, 400 k-points): 39 s on 4 vCPUs (AMD EPYC)."]}}